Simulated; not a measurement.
{"material": "amorphous Si₇₆N₂₄ at 2.463 g/cm³", "family": "covalent amorphous films", "design": {"base": "Si", "second": "N", "second_percent": 24, "third": null, "third_percent": 0, "fourth": null, "fourth_percent": 0, "packing": 97}, "nominal_atomic_percent": {"N": 24.0, "Si": 76.0}, "method": "One cell of this glass, which learned potentials quenched from the melt and DFT then relaxed. One cell's values scatter about the glass's. Springs hindered gas molecules from forming while it was hot, and where there is Si they also hinder any O from bonding to C or H. The density is an input. So fast a quench leaves far more dangling bonds than a real film has, and the composition may really crystallise or unmix. VASP then calculated the cells in r²SCAN+rVV10 at one k-point, without spin. A cell counts as relaxed if no force is over 0.15 eV/Å. A learned potential proposes how the ions follow a strain or a field, and directions in which it slides are pinned. That can leave one cell's modulus a fifth too high. The moduli are Voigt's averages, an upper bound. Neighbours are counted within 0.4 Å of the sum of their covalent radii but not across four-membered rings, and their means are over the atoms other than hydrogen. The mean bond length averages each kind of bond's median, and leaves out bonds to hydrogen. The formation energy is from the elements' crystals and molecules, whose runs had their own cutoff and k-meshes, with no correction. The electrons' responses are plain r²SCAN's. The spectrum is of independent electrons on a finer mesh, with the empty bands raised by HSE06's shift. The index is at 633 nm, from ε∞ in a finite field, with that spectrum's dispersion. A defect's absorption can pull a cell's index below √ε∞.", "check_against_measurements": {"summary": "Against measurements on deposited films, at their measured densities, this method's mean error, and its root-mean-square error in a change, were: Young's modulus 15% high and 31% (9 cases, and 4 with no value); index 31% high and 76% (10 cases, and 7 with no value); dielectric constant κ 4% low and 23% (13 cases, and 1 with no value). Over amorphous materials of all sorts, they were 1% high and 2% for 50 bond lengths, and 1% high and 13% for 53 coordination numbers. The index did no better than predicting no change. No formation energy or thermal conductivity was compared.", "properties": {"Young's modulus": {"bar": "missed, with an error in a change of 31%, against a bar of 22% and 143% for predicting no change", "least_change_taken_as_resolved": "37%"}, "dielectric constant κ": {"bar": "missed, with an error in a change of 23%, against a bar of 15% and 40% for predicting no change", "least_change_taken_as_resolved": "27%"}, "mean bond length": {"bar": "missed, with an error in a change of 2.7% among films, against a bar of 2% and 22% for predicting no change", "least_change_taken_as_resolved": "4%"}, "mean coordination number": {"bar": "missed, with an error in a change of 13% (15% among films), against a bar of 10% and 69% for predicting no change", "least_change_taken_as_resolved": "17%"}}, "failed": {"refractive index": "an error in a change of 76%, against a bar of 3.5% and 18% for predicting no change"}}, "atoms_in_the_cell": {"N": 24, "Si": 76}, "density_g_per_cm3": 2.463, "youngs_modulus_gpa": 137.91, "mean_coordination": 3.72, "mean_bond_length_angstrom": 2.136, "formation_energy_ev_per_atom": -0.24, "pressure_gpa": -2.132, "bulk_modulus_gpa": 86.257, "shear_modulus_gpa": 55.901, "hse06_gap_between_levels_at_gamma_ev": 0.305, "failures": ["It gave no response to a field. Its gap in r²SCAN is under 0.25 eV, which is too narrow for a finite field."], "structure_from_the_learned_potential": {"cubic_cell_side_angstrom": 11.854, "positions_angstrom": {"N": [[6.985, 5.323, 5.081], [8.449, 5.102, 9.421], [5.474, 4.733, 2.713], [6.88, 2.79, 8.867], [6.845, 10.083, 7.641], [11.203, 5.281, 9.411], [10.986, 7.198, 7.241], [8.11, 6.871, 7.361], [8.022, 0.358, 8.05], [7.238, 0.021, 5.184], [7.287, 7.716, 10.192], [7.857, 6.157, 2.413], [9.24, 4.183, 4.125], [8.559, 10.281, 10.151], [9.692, 7.653, 9.659], [7.978, 3.578, 1.559], [10.297, 9.267, 3.038], [9.631, 2.698, 8.897], [0.741, 7.817, 9.42], [9.838, 4.752, 6.91], [9.383, 6.902, 4.855], [8.765, 8.434, 0.614], [6.898, 2.695, 4.004], [8.415, 2.42, 6.338]], "Si": [[1.752, 5.899, 5.007], [2.171, 11.03, 9.392], [11.742, 2.236, 5.5], [11.356, 10.312, 11.771], [10.615, 0.244, 4.657], [5.089, 5.859, 8.198], [4.221, 8.011, 8.616], [6.625, 11.145, 3.693], [7.477, 7.694, 1.605], [0.431, 9.53, 9.734], [0.526, 0.966, 7.454], [1.133, 9.51, 5.311], [3.975, 3.201, 5.343], [5.043, 1.565, 6.574], [5.343, 1.921, 8.831], [4.177, 8.409, 10.941], [9.666, 3.506, 5.712], [8.679, 8.627, 10.713], [11.131, 7.018, 8.987], [7.267, 4.012, 10.054], [2.697, 9.034, 3.611], [9.646, 1.124, 2.72], [2.437, 5.292, 10.961], [3.375, 2.943, 9.534], [3.42, 1.763, 3.518], [3.187, 11.594, 1.221], [5.279, 9.557, 7.099], [8.011, 11.566, 1.816], [7.056, 8.879, 3.673], [5.636, 0.082, 10.313], [9.802, 1.894, 10.504], [0.179, 4.811, 10.911], [2.927, 4.961, 8.289], [5.744, 5.064, 11.41], [4.142, 11.347, 6.044], [6.47, 0.976, 0.446], [9.861, 4.405, 8.655], [4.317, 1.818, 1.33], [7.846, 11.132, 6.646], [2.025, 11.119, 6.901], [8.245, 6.782, 9.102], [1.173, 2.578, 3.373], [1.98, 3.987, 6.299], [7.323, 10.946, 9.092], [0.705, 6.151, 1.133], [3.998, 5.692, 2.551], [9.634, 9.686, 1.445], [5.634, 8.028, 5.367], [7.063, 1.748, 5.436], [1.421, 8.432, 1.588], [9.899, 10.322, 6.106], [0.039, 2.464, 11.293], [11.65, 10.354, 3.533], [0.652, 7.451, 6.354], [5.903, 4.14, 4.308], [6.853, 4.902, 1.63], [3.066, 7.01, 0.638], [9.604, 6.463, 6.534], [9.317, 8.653, 4.403], [8.384, 5.717, 4.045], [2.022, 7.285, 8.283], [3.877, 3.628, 11.705], [1.699, 4.866, 2.871], [8.411, 2.988, 3.124], [6.654, 6.318, 6.493], [7.982, 2.695, 0.026], [0.838, 11.304, 1.546], [3.824, 10.671, 11.021], [11.067, 10.903, 8.139], [11.745, 1.605, 1.661], [3.722, 7.12, 4.394], [6.139, 7.354, 11.453], [1.502, 1.488, 9.569], [4.121, 11.212, 3.573], [9.956, 11.39, 10.175], [8.252, 2.055, 8.029]]}}, "structure_relaxed_by_dft": {"cubic_cell_side_angstrom": 11.854, "positions_angstrom": {"N": [[7.004, 5.305, 5.083], [8.44, 5.089, 9.395], [5.495, 4.708, 2.706], [6.874, 2.763, 8.875], [6.82, 10.084, 7.637], [11.191, 5.289, 9.396], [11.005, 7.213, 7.239], [8.134, 6.866, 7.359], [8.02, 0.343, 8.036], [7.259, 0.009, 5.163], [7.284, 7.69, 10.21], [7.855, 6.154, 2.413], [9.244, 4.173, 4.1], [8.54, 10.28, 10.134], [9.685, 7.65, 9.656], [7.976, 3.578, 1.538], [10.301, 9.31, 3.022], [9.63, 2.693, 8.881], [0.756, 7.804, 9.443], [9.846, 4.755, 6.888], [9.404, 6.908, 4.844], [8.747, 8.448, 0.614], [6.917, 2.676, 3.988], [8.402, 2.426, 6.331]], "Si": [[1.768, 5.938, 5.003], [2.146, 11.042, 9.364], [11.689, 2.193, 5.464], [11.339, 10.351, 11.74], [10.609, 0.22, 4.63], [5.072, 5.823, 8.202], [4.231, 7.997, 8.607], [6.609, 11.139, 3.688], [7.473, 7.693, 1.614], [0.431, 9.527, 9.721], [0.501, 1.017, 7.437], [1.166, 9.537, 5.34], [4.01, 3.186, 5.341], [5.05, 1.546, 6.568], [5.333, 1.902, 8.816], [4.152, 8.414, 10.958], [9.667, 3.498, 5.698], [8.673, 8.629, 10.705], [11.131, 7.026, 8.99], [7.276, 3.993, 10.049], [2.757, 9.083, 3.646], [9.644, 1.1, 2.701], [2.385, 5.271, 11.128], [3.369, 2.887, 9.564], [3.416, 1.762, 3.526], [3.141, 11.636, 1.145], [5.257, 9.555, 7.089], [7.996, 11.541, 1.802], [7.065, 8.872, 3.689], [5.617, 0.075, 10.31], [9.763, 1.9, 10.501], [0.1, 4.839, 10.945], [2.906, 4.928, 8.449], [5.731, 5.075, 11.388], [4.118, 11.34, 6.054], [6.455, 0.956, 0.446], [9.86, 4.397, 8.628], [4.313, 1.814, 1.343], [7.851, 11.112, 6.632], [2.0, 11.173, 6.912], [8.245, 6.772, 9.103], [1.174, 2.581, 3.401], [2.118, 4.097, 6.354], [7.297, 10.951, 9.088], [0.733, 6.176, 1.141], [4.025, 5.674, 2.56], [9.623, 9.719, 1.426], [5.627, 8.006, 5.392], [7.066, 1.734, 5.427], [1.492, 8.476, 1.592], [9.899, 10.305, 6.097], [0.014, 2.482, 11.299], [11.697, 10.37, 3.519], [0.681, 7.468, 6.373], [5.926, 4.114, 4.309], [6.858, 4.906, 1.61], [3.105, 7.012, 0.704], [9.631, 6.469, 6.525], [9.338, 8.657, 4.389], [8.406, 5.713, 4.038], [2.028, 7.23, 8.31], [3.887, 3.613, 11.713], [1.74, 4.856, 2.886], [8.427, 2.973, 3.097], [6.693, 6.307, 6.49], [7.963, 2.673, 0.025], [0.822, 11.327, 1.509], [3.794, 10.686, 10.974], [11.061, 10.908, 8.138], [11.736, 1.634, 1.667], [3.742, 7.135, 4.374], [6.114, 7.362, 11.464], [1.456, 1.481, 9.585], [4.125, 11.229, 3.635], [9.928, 11.414, 10.148], [8.245, 2.042, 8.018]]}}, "run_times": ["melt and quenches on learned NEPs in LAMMPS, and an anneal on PET-MAD-S 1.6, 6 runs (100 atoms): 4,348 to 5,215 s each on 4 vCPUs (AMD EPYC).", "r²SCAN+rVV10 relaxation in VASP, 6 runs (100 atoms): 328 to 1,370 s each on 16 vCPUs (AMD EPYC).", "r²SCAN response to a field in VASP, 2 runs (100 atoms): 1,369 to 2,099 s each on 16 vCPUs (AMD EPYC).", "r²SCAN+rVV10 force constants in VASP, 2 runs (100 atoms): 453 to 658 s each on 16 vCPUs (AMD EPYC, Intel Xeon).", "r²SCAN+rVV10 elastic constants in VASP, 6 runs (100 atoms): 858 to 1,195 s each on 16 vCPUs (AMD EPYC, Intel Xeon).", "HSE06 levels in VASP, 4 runs (100 atoms): 114 to 161 s each on 16 vCPUs (AMD EPYC, Intel Xeon).", "r²SCAN optical spectrum in VASP, 4 runs (100 atoms): 424 to 1,062 s each on 16 vCPUs (AMD EPYC).", "r²SCAN response to a field in VASP, with no result, 2 runs: 55 to 114 s each on 16 vCPUs (AMD EPYC)."]}